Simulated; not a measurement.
{"formula": "Nb4InC2P", "space_group": "P-6m2", "property": "optical response and colour of a metal", "method": {"name": "r²SCAN", "program": "dft", "known_error": "In our tests on 21 metals, its reflectance near 633 nm missed the measured one by 4 percentage points in the median, but by 19 to 28 in copper, TiN and AuAl₂, and in an earlier test by 38 in VN."}, "notes": ["The spectrum is that of independent particles, without local fields or spin–orbit coupling. The free electrons' damping isn't calculated, but taken as 0.1 eV. The transitions between bands are smeared by 0.1 eV, and their lifetimes, which would smooth peaks and dips, are left out.", "A reflectance is a flat surface's at normal incidence, and the colour is that of its mirror reflection in daylight. They and ε are means over polarisations. The film is free-standing and has that mean ε, and the sunlight is AM1.5G. The sphere is far smaller than the wavelength, and a value for a range is a mean over photon energy. The dip is the lowest clear local minimum from 390 to 750 nm, and its place is only rough.", "The lowest plasmon is taken as the first energy at which ε₁ rises through zero with an ε₂ under 2, or under 5 if that zero is sharp. The strongest peak of energy loss can lie far higher. Over 8 eV ε₁ often grazes zero, so the plasmon can be many eV wide, and another zero could have counted. Its energy hasn't been tested against measurement."], "structure": {"cell": {"a": 3.248, "c": 12.953}, "sites": [["Nb", "2g", 0, 0, 0.3664], ["Nb", "2h", "1/3", "2/3", 0.1856], ["In", "1a", 0, 0, 0], ["C", "2i", "2/3", "1/3", 0.2711], ["P", "1d", "1/3", "2/3", 0.5]], "relaxed_in": "r²SCAN", "starting_structure": "a calculated one from the Open Quantum Materials Database"}, "values": {"unscreened_plasma_energy_of_free_electrons_eV": 4.26, "least_unscreened_plasma_energy_over_polarisations_eV": 3.09, "polarisation_of_plasmon_and_onset": "across c", "lowest_plasmon_eV": 20.35, "interband_onset_eV": null, "reflectance_percent": {"450 nm": 49, "550 nm": 51, "633 nm": 47, "650 nm": 47}, "permittivity_at_633_nm": {"ε1": 8.5, "ε2": 19}, "dip_in_reflectance": {"wavelength_nm": 660, "reflectance_percent": 47}, "interband_ε2": {"0.5 eV": 45, "0.75 eV": 25, "1 eV": 32, "1.25 eV": 19, "1.5 eV": 20, "2 eV": 19, "3 eV": 18, "5 eV": 11}, "colour_CIELAB": {"L*": 76, "a*": -2, "b*": 0, "C*": 2}, "sunlight_absorbed_by_an_opaque_piece_percent": 46, "daylight_through_a_10_nm_film_percent": 21, "width_of_hyperbolic_range_eV": 0.0, "absorption_of_a_small_sphere_in_water_um2_per_um3": {"400 to 700 nm": 11, "700 to 1350 nm": 6.0}, "mean_interband_ε2_from_800_to_2500_nm": 26}, "ground_state": {"method": "r²SCAN", "program": "dft", "energy_above_hull_meV_per_atom": 8, "magnetic_order": "none"}, "notes_on_the_results": {"notes": ["The free electrons' plasma energy is 4.26 eV (4.7 across c and 3.1 along c). The plasmon is given for light polarised across c, where the crystal conducts best. That polarisation's ε₁ first rises through zero at 0.88 eV, but with an ε₂ of 32 that is too damped to count as a plasmon. The lowest zero that is sharp, or has little loss, is the plasmon at 20.35 eV.", "For light polarised across c, the ε₂ of the transitions between bands is already over 1 at 0.3 eV, the lowest energy that is looked at, so no onset is given. A clear window, in which it stays under 1 just above the plasmon, is looked for only where the plasmon lies under 5 eV.", "At 633 nm, by axis, ε is 9.7 + 15i across c and 6.1 + 28i along c. Depending on the polarisation, it reflects 43% across c and 56% along c, a contrast of 13 points.", "Between 0.5 and 5 eV, a small sphere of it in water absorbs with its most prominent peak at 1.32 eV, where its cross-section for each volume is 7.5 μm² per μm³ and ε is −0.18 + 16i for the polarisation that absorbs most. By 5 eV that cross-section has risen further, to 43. The sphere's plasmon needs ε₁ near −3.5 and a small ε₂.", "From 4.86 eV to 6.48 eV, ε₁ is negative for one polarisation and positive for another, and that is the widest of several such stretches. But to count as hyperbolic it has to be larger in size than ε₂ in both, and no such range is 0.05 eV wide. Within that stretch it comes nearest at 6.08 eV, where ε is −2.2 + 9.3i across c and 2.3 + 11i along c."]}, "run_times": {"this_property": ["r²SCAN single point with independent-particle optics (8 atoms, 676 k-points, 98 bands, k·p interpolation between the k-points): 62 s on 4 vCPUs (AMD EPYC)."]}}